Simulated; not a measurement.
{"formula": "Rb2CeBr2Cl4", "space_group": "I4/mmm", "property": "effective masses", "method": {"name": "r²SCAN+rVV10 without spin–orbit coupling or phonons, as the bare bands' conductivity masses, averaged over each edge's carriers at 300 K", "program": "The DFT code and BoltzTraP2 26.3.1"}, "notes": ["A carrier's mass is the harmonic mean over directions.", "The distance to the next band is the least at one k-point, among the states within 0.1 eV of the edge.", "A density-of-states mass gives the effective density of states at 300 K, and can lie under the conductivity mass where a band isn't parabolic.", "Spin–orbit coupling splits a degenerate valence top, and can make the holes' density-of-states mass lighter.", "Values are capped at 50 mₑ. A heavier mass is only rough, and the interpolation's noise can make it far too light.", "Coordinates of k are in the reciprocal axes of the conventional cell.", "The remaining notes are on the crystal's structure and ground state.", "The gap of a halide in r²SCAN+rVV10 is typically 25 to 35% too narrow, by our tests."], "caution": "Some of these results are doubtful; see the notes after them.", "structure": {"cell": {"a": 7.356, "c": 10.623}, "sites": [["Rb", "4d", 0, 0.5, 0.25], ["Ce", "2a", 0, 0, 0], ["Br", "4e", 0, 0, 0.2611], ["Cl", "8h", 0.2504, 0.2504, 0]], "relaxed_in": "r²SCAN+rVV10", "starting_structure": "a calculated one from the Alexandria database"}, "values": {"electron_mass_mₑ": "over 50", "electron_masses_by_direction_mₑ": {"in the ab plane": "over 50", "along c": "over 50"}, "electron_density_of_states_mass_mₑ": 40, "effective_density_of_conduction_states_at_300_K_per_cm3": 6.2e+21, "conduction_bottom_at": "Γ", "distance_to_the_next_conduction_band_eV": 0.2, "hole_mass_mₑ": 1.8, "hole_masses_by_direction_mₑ": {"in the ab plane": 2.7, "along c": 1.1}, "hole_density_of_states_mass_mₑ": 4.8, "effective_density_of_valence_states_at_300_K_per_cm3": 2.6e+20, "valence_top_at": "Γ", "distance_to_the_next_valence_band_eV": 0.0}, "ground_state": {"method": "r²SCAN+rVV10", "program": "dft", "energy_above_hull_meV_per_atom": 12, "magnetic_order": "none"}, "notes_on_the_results": {"notes": ["Electrons, whose edge lies at Γ: 17000 mₑ in the ab plane and 16000 along c, with a harmonic mean of 17000. Their density-of-states mass, with all bands and valleys, is 39.5 mₑ. At the edge's own wavevector, the next band lies 0.22 eV higher. Among the states within 0.1 eV of the edge, that vertical distance falls to about 0.20 eV.", "Two bands meet at the valence top, to within 5 meV.", "HSE06 puts the conduction bottom at zone-boundary point k = (0.5, 0, 0.5), so the electrons' masses may differ from these.", "With spin–orbit coupling the conduction bottom is at a point near k = (0, 0, 0.67), so the electrons' masses may differ from these.", "The conduction band may be cerium's 4f, which r²SCAN misplaces."], "on_the_method": {"known_error": "We have no test on bands as narrow as its electrons', whose masses depend strongly on the functional, and whose real carriers often hop as small polarons."}}, "run_times": {"this_property": ["r²SCAN+rVV10 single point with band energies, 3 runs (9 atoms, 3×3×3 k-mesh): from 8 s (bands at 27 k-points) to 11 s (bands at 7 k-points) on 4 vCPUs (Intel Xeon), summing to 29 s.", "r²SCAN+rVV10 single point with band energies, 4 runs (9 atoms, 3×3×3 k-mesh): from 6 s (bands at 145 k-points) to 15 s (bands at 320 k-points) on 16 vCPUs, summing to 43 s.", "BoltzTraP2, band interpolation and Boltzmann transport (9 atoms, 13 bands, 382 irreducible k-points): 18 s on 4 vCPUs (AMD EPYC).", "Together these used 15 vCPU-minutes."]}}